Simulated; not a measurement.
{"formula": "AgCrP2S6", "space_group": "P2/c", "property": "refractive index and optical absorption", "method": {"name": "r²SCAN+rVV10 by independent particles, moved to HSE06's gap, without excitons, local fields, phonons or spin–orbit coupling", "program": "dft", "known_error": "We have no test on magnets, and in our tests on 54 other crystals with direct gaps over 1.2 eV, it missed the refractive index measured below the gap by 3% on average."}, "notes": ["In a magnet one shift for all transitions is crude, and those within an ion's own shell, which colour many such crystals, are missing. Local fields would lower the index and the absorption most for light polarised perpendicular to its layers. In our tests on four layered semiconductors, that index less the one within the layers was 0.2 to 0.6 too high, so a large birefringence may be half the real one, and a small one many times too small or of the wrong sign.", "HSE06 can open a false gap in a magnetic chalcogenide, pnictide or intermetallic compound of V, Cr, Fe, Co or Ni that is really a metal, or make a real gap far too wide: in one of our tests three times the measured one.", "The onsets share the error of HSE06's gap. In our tests on 44 magnetic insulators of 3d metals, HSE06 missed the measured gap, mostly an edge of absorption, by 0.7 eV on average, and was usually too wide.", "The remaining notes are on the crystal's structure and ground state.", "Without a U, the gap in r²SCAN+rVV10 of a compound with moments on an open d shell can be several times too narrow.", "r²SCAN+rVV10 can choose the wrong magnetic order, or give one to a crystal that really has none."], "values": {"refractive_index_at_long_wavelengths": 2.69, "electronic_permittivity": 7.24, "refractive_index_at_589_nm": 3.07, "refractive_index_at_589_nm_by_polarisation": {"nearly perpendicular to the bc plane": 2.57, "along b": 3.26, "at 3° from c": 3.32}, "birefringence_at_long_wavelengths": 0.438, "birefringence_at_589_nm": 0.749, "abbe_number": null, "onset_of_direct_absorption_at_1_per_μm_eV": 2.37, "onset_above_band_gap_eV": 0.13, "onset_of_direct_absorption_at_10_per_μm_eV": 2.45, "direct_absorption_at_589_nm_per_μm": 0, "efficiency_of_an_ideal_solar_cell_0.5_μm_thick_by_direct_absorption_percent": 14.3}, "structure": {"cell": {"a": 6.763, "b": 10.6, "c": 5.877, "beta": 105.82}, "sites": [["Ag", "2e", 0, 0.0626, 0.25], ["Cr", "2e", 0, 0.4217, 0.25], ["P", "4g", 0.1695, 0.2536, 0.797], ["S", "4g", 0.2282, 0.4232, 0.9913], ["S", "4g", 0.2375, 0.2696, 0.4825], ["S", "4g", 0.2847, 0.1033, 0.9818]], "relaxed_in": "r²SCAN+rVV10", "starting_structure": "a measured one from the Crystallography Open Database"}, "ground_state": {"method": "r²SCAN+rVV10", "program": "dft", "energy_above_hull_meV_per_atom": 0, "magnetic_order": "antiferromagnetic"}, "notes_on_the_results": {"notes": ["Every transition is moved up by 0.76 eV, which makes the least direct gap 2.33 eV, as in HSE06. The band gap in HSE06 is 2.23 eV, and without phonons nothing is absorbed between the two.", "The transition across r²SCAN+rVV10's least direct gap is weak: its Kane energy 2|p|²/m is 0.02 eV, as a mean over polarisations. That is summed over the 2 transitions within about 0.03 eV of the lowest. The first transition at that point whose mean Kane energy is 1 eV or more lies 1.58 eV higher.", "The polarisations' onsets lie close together: their spread, from where one reaches 1 per μm to where all do, is 0.05 eV.", "Up to 9 eV, the mean ε₂, smoothed, has peaks of 5.7 at 2.7 eV, 5.8 at 4.0 eV, 7.4 at 6.4 eV and 7.9 at 7.6 eV.", "The mean index rises by 0.5658 from 656 to 486 nm, for an Abbe number of 3.7, which doesn't count, since the crystal absorbs at or near those wavelengths.", "Sunlight (AM1.5G) offers 10.1 mA/cm² above the band gap of 2.23 eV, of which a film 500 nm thick on a mirror, with no reflection at its front, absorbs 8.0. With only the radiative loss of a perfect absorber with that gap, a film's efficiency would be 14.3%."]}, "run_times": {"this_property": ["HSE06 single point with band energies (40 atoms, 10 k-points, bands at 6 k-points, spin-polarised): 9.2 min on 32 vCPUs (AMD EPYC).", "r²SCAN+rVV10 single point with independent-particle optics, 2 runs (40 atoms, 48 k-points, spin-polarised): 90 s (1 k-point for the optics, 84 empty bands) and 33 min (175 empty bands) on 16 vCPUs (AMD EPYC).", "Together these used 14 vCPU-hours."]}}